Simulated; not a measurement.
{"material": "monolayer antimonene on Fe(110)", "family": "contacts to monolayer semiconductors", "design": {"channel": "antimonene", "contact": "Fe", "face": null}, "system": "monolayer antimonene on Fe(110)", "channel": "antimonene", "contact": "Fe", "contact_structure": "bcc", "contact_face": "(110)", "method": "One unstrained sheet on a slab of the contact, relaxed in r²SCAN+rVV10 by our DFT code, with 0.1 eV of Gaussian smearing, from a structure that the learned potential PET-MAD had chosen and relaxed. The free sheet's HSE06 band edges, with spin–orbit shifts from r²SCAN in VASP, are placed by the electrostatic potential at the sheet's innermost atoms. The values are the cells' weighted mean.", "check_against_measurements": {"summary": "Against published spectra of 18 monolayers on clean conductors (such as those of Bruix et al.), hole barriers were 0.20 eV off (root mean square, and 0.64 at worst), and the change from one channel to another 0.13 eV off, while three monolayer transistors' electron barriers (Xing et al. and Liu et al.) were 0.16 to 0.63 eV under the calculated ones. The change from one contact to another is much less sure: in those spectra it was 0.23 eV off, no better than predicting no change (0.20), and in devices, mostly of thicker flakes that were calculated as one sheet, it was 0.34 eV off against 0.42, a gain that rests on one laboratory's series, with only 5 of 14 large calculated changes measured at half their size or more. One more measured contact gave no result, as its relaxation didn't settle. A later comparison, with one spectrum each of MoSSe, WSSe, PtTe₂, phosphorene, arsenene and PbI₂ (such as that of Sakano et al.), was worse: their hole barriers were 0.38 eV off (0.73 for phosphorene), and a change of channel 0.41 eV, against 0.73 for predicting none. Beyond those, only the dichalcogenides of Mo and W, PtSe₂, InSe and GaSe were compared. The other properties, the metallic compounds and most of the other contacts weren't.", "properties": {"electron barrier": {"bar": "missed, with an error of 0.23 eV in a change of contact in spectra, against 0.20 for predicting no change, though it met the bar in devices and, over all the spectra, for a change of channel", "least_change_taken_as_resolved": "0.45 eV"}, "hole barrier": {"bar": "missed, with an error of 0.23 eV in a change of contact in spectra, against 0.20 for predicting no change, though it met the bar in devices and, over all the spectra, for a change of channel", "least_change_taken_as_resolved": "0.45 eV"}}, "failed": {"a barrier's change between two contacts, against spectra": "an error in a change of 0.23 eV, against a bar of 0.40 and 0.20 for predicting no change, though it beat that against devices"}}, "limits": "This is an ideal, clean and static contact to an undoped sheet, unlike a metal that is evaporated straight onto one. The free sheet's edges are moved rigidly, which leaves out the contact's screening of the gap and the mixing of their states. Barriers read from transistors can be far lower. Only pure Fe, Co and Ni have spin, and no charge density wave is looked for, though a contact's free top layer can relax into one. The sheet can shift one thin slab's work function by up to about 0.3 eV.", "caution": "Some of these results are doubtful; see the notes after them.", "definitions": "The electron barrier is the sheet's conduction edge less the Fermi level, and the hole barrier the Fermi level less its valence edge. The spacing is between the two facing planes of atoms. The work of separation parts the two without letting either relax.", "free_sheet": {"structure": "buckled honeycomb", "lattice_A": [4.071, 4.071], "ionisation_energy_eV": 4.9, "electron_affinity_eV": 3.431}, "values": {"electron_barrier_eV": 0.799, "hole_barrier_eV": 0.67, "work_function_of_slab_underside_eV": 5.028, "vacuum_level_change_on_adding_sheet_eV": -0.674, "rigid_work_of_separation_J_per_m2": 1.673, "spacing_between_outer_planes_A": 2.359}, "cells": [{"contact_thickness": "5 planes", "contact_strains": [0.0075, -0.0129], "area_A2": 57.4, "weight": 0.5, "values": {"electron_barrier_eV": 0.798, "hole_barrier_eV": 0.671, "work_function_of_slab_underside_eV": 5.027, "vacuum_level_change_on_adding_sheet_eV": -0.673, "rigid_work_of_separation_J_per_m2": 1.661, "spacing_between_outer_planes_A": 2.359}, "largest_force_eV_per_A": 0.015, "structure_from_learned_potential": {"cell_A": [[4.071, 0.0, 0.0], [0.0, 14.101, 0.0], [0.0, 0.0, 25.26]], "symbols": ["Sb", "Sb", "Sb", "Sb", "Sb", "Sb", "Sb", "Sb", "Fe", "Fe", "Fe", "Fe", "Fe", "Fe", "Fe", "Fe", "Fe", "Fe", "Fe", "Fe", "Fe", "Fe", "Fe", "Fe", "Fe", "Fe", "Fe", "Fe", "Fe", "Fe", "Fe", "Fe", "Fe", "Fe", "Fe", "Fe", "Fe", "Fe", "Fe", "Fe", "Fe", "Fe", "Fe", "Fe", "Fe", "Fe", "Fe", "Fe", "Fe", "Fe", "Fe", "Fe", "Fe", "Fe", "Fe", "Fe", "Fe", "Fe"], "positions_A": [[4.214, 13.991, 16.604], [6.2, 15.247, 18.242], [6.45, 17.555, 16.507], [8.466, 18.77, 18.207], [4.138, 21.104, 16.449], [6.192, 22.166, 18.25], [6.164, 24.559, 16.567], [8.186, 25.722, 18.26], [-0.538, 0.003, 14.234], [1.478, 1.461, 14.243], [-0.534, 2.816, 14.255], [1.499, 4.22, 14.233], [-0.544, 5.676, 14.258], [1.516, 7.052, 14.249], [-0.538, 8.424, 14.248], [1.494, 9.898, 14.23], [-0.558, 11.313, 14.253], [1.482, 12.66, 14.251], [0.0, 12.691, 12.471], [2.035, 0.0, 12.471], [0.0, 1.41, 12.471], [2.035, 2.82, 12.471], [0.0, 4.23, 12.471], [2.035, 5.64, 12.471], [0.0, 7.05, 12.471], [2.035, 8.461, 12.471], [0.0, 9.871, 12.471], [2.035, 11.281, 12.471], [0.0, 11.281, 10.574], [2.035, 12.691, 10.574], [0.0, 14.101, 10.574], [2.035, 1.41, 10.574], [0.0, 2.82, 10.574], [2.035, 4.23, 10.574], [0.0, 5.64, 10.574], [2.035, 7.05, 10.574], [0.0, 8.461, 10.574], [2.035, 9.871, 10.574], [0.0, 9.871, 8.735], [2.035, 11.281, 8.735], [0.0, 12.691, 8.735], [2.035, 0.0, 8.735], [0.0, 1.41, 8.735], [2.035, 2.82, 8.735], [0.0, 4.23, 8.735], [2.035, 5.64, 8.735], [0.0, 7.05, 8.735], [2.035, 8.461, 8.735], [0.0, 8.461, 7.0], [2.035, 9.871, 7.0], [0.0, 11.281, 7.0], [2.035, 12.691, 7.0], [0.0, 0.0, 7.0], [2.035, 1.41, 7.0], [0.0, 2.82, 7.0], [2.035, 4.23, 7.0], [0.0, 5.64, 7.0], [2.035, 7.05, 7.0]]}, "structure_after_dft": {"cell_A": [[4.071, 0.0, 0.0], [0.0, 14.101, 0.0], [0.0, 0.0, 25.26]], "symbols": ["Sb", "Sb", "Sb", "Sb", "Sb", "Sb", "Sb", "Sb", "Fe", "Fe", "Fe", "Fe", "Fe", "Fe", "Fe", "Fe", "Fe", "Fe", "Fe", "Fe", "Fe", "Fe", "Fe", "Fe", "Fe", "Fe", "Fe", "Fe", "Fe", "Fe", "Fe", "Fe", "Fe", "Fe", "Fe", "Fe", "Fe", "Fe", "Fe", "Fe", "Fe", "Fe", "Fe", "Fe", "Fe", "Fe", "Fe", "Fe", "Fe", "Fe", "Fe", "Fe", "Fe", "Fe", "Fe", "Fe", "Fe", "Fe"], "positions_A": [[4.249, 13.906, 16.987], [6.28, 15.128, 18.649], [6.478, 17.424, 16.926], [8.531, 18.643, 18.606], [4.33, 20.966, 16.883], [6.37, 22.019, 18.647], [6.308, 24.417, 16.973], [8.341, 25.627, 18.623], [0.01, -0.003, 14.497], [2.032, 1.386, 14.662], [-0.003, 2.843, 14.589], [2.032, 4.238, 14.536], [-0.008, 5.609, 14.568], [2.03, 7.043, 14.608], [0.006, 8.5, 14.608], [2.042, 9.884, 14.5], [0.003, 11.257, 14.658], [2.042, 12.717, 14.61], [0.0, 12.691, 12.559], [2.035, 0.0, 12.559], [0.0, 1.41, 12.559], [2.035, 2.82, 12.559], [0.0, 4.23, 12.559], [2.035, 5.64, 12.559], [0.0, 7.05, 12.559], [2.035, 8.461, 12.559], [0.0, 9.871, 12.559], [2.035, 11.281, 12.559], [0.0, 11.281, 10.536], [2.035, 12.691, 10.536], [0.0, 14.101, 10.536], [2.035, 1.41, 10.536], [0.0, 2.82, 10.536], [2.035, 4.23, 10.536], [0.0, 5.64, 10.536], [2.035, 7.05, 10.536], [0.0, 8.461, 10.536], [2.035, 9.871, 10.536], [0.0, 9.871, 8.513], [2.035, 11.281, 8.513], [0.0, 12.691, 8.513], [2.035, 0.0, 8.513], [0.0, 1.41, 8.513], [2.035, 2.82, 8.513], [0.0, 4.23, 8.513], [2.035, 5.64, 8.513], [0.0, 7.05, 8.513], [2.035, 8.461, 8.513], [0.0, 8.461, 6.513], [2.035, 9.871, 6.513], [0.0, 11.281, 6.513], [2.035, 12.691, 6.513], [0.0, 0.0, 6.513], [2.035, 1.41, 6.513], [0.0, 2.82, 6.513], [2.035, 4.23, 6.513], [0.0, 5.64, 6.513], [2.035, 7.05, 6.513]]}}, {"contact_thickness": "6 planes", "contact_strains": [0.0075, -0.0129], "area_A2": 57.4, "weight": 0.5, "values": {"electron_barrier_eV": 0.8, "hole_barrier_eV": 0.67, "work_function_of_slab_underside_eV": 5.029, "vacuum_level_change_on_adding_sheet_eV": -0.674, "rigid_work_of_separation_J_per_m2": 1.685, "spacing_between_outer_planes_A": 2.36}, "largest_force_eV_per_A": 0.017, "structure_from_learned_potential": {"cell_A": [[4.071, 0.0, 0.0], [0.0, 14.101, 0.0], [0.0, 0.0, 27.095]], "symbols": ["Sb", "Sb", "Sb", "Sb", "Sb", "Sb", "Sb", "Sb", "Fe", "Fe", "Fe", "Fe", "Fe", "Fe", "Fe", "Fe", "Fe", "Fe", "Fe", "Fe", "Fe", "Fe", "Fe", "Fe", "Fe", "Fe", "Fe", "Fe", "Fe", "Fe", "Fe", "Fe", "Fe", "Fe", "Fe", "Fe", "Fe", "Fe", "Fe", "Fe", "Fe", "Fe", "Fe", "Fe", "Fe", "Fe", "Fe", "Fe", "Fe", "Fe", "Fe", "Fe", "Fe", "Fe", "Fe", "Fe", "Fe", "Fe", "Fe", "Fe", "Fe", "Fe", "Fe", "Fe", "Fe", "Fe", "Fe", "Fe"], "positions_A": [[2.093, 5.618, 18.282], [4.147, 6.686, 20.08], [4.13, 9.082, 18.393], [6.154, 10.237, 20.094], [2.16, 12.613, 18.443], [4.148, 13.868, 20.082], [4.422, 16.176, 18.348], [6.437, 17.393, 20.046], [-0.569, 0.052, 16.079], [1.489, 1.406, 16.094], [-0.548, 2.811, 16.068], [1.479, 4.262, 16.095], [-0.531, 5.641, 16.086], [1.486, 7.017, 16.082], [-0.554, 8.487, 16.065], [1.466, 9.9, 16.092], [-0.564, 11.246, 16.086], [1.487, 12.696, 16.07], [0.0, 12.691, 14.302], [2.035, 0.0, 14.302], [0.0, 1.41, 14.302], [2.035, 2.82, 14.302], [0.0, 4.23, 14.302], [2.035, 5.64, 14.302], [0.0, 7.05, 14.302], [2.035, 8.461, 14.302], [0.0, 9.871, 14.302], [2.035, 11.281, 14.302], [0.0, 11.281, 12.419], [2.035, 12.691, 12.419], [0.0, 14.101, 12.419], [2.035, 1.41, 12.419], [0.0, 2.82, 12.419], [2.035, 4.23, 12.419], [0.0, 5.64, 12.419], [2.035, 7.05, 12.419], [0.0, 8.461, 12.419], [2.035, 9.871, 12.419], [0.0, 9.871, 10.58], [2.035, 11.281, 10.58], [0.0, 12.691, 10.58], [2.035, 0.0, 10.58], [0.0, 1.41, 10.58], [2.035, 2.82, 10.58], [0.0, 4.23, 10.58], [2.035, 5.64, 10.58], [0.0, 7.05, 10.58], [2.035, 8.461, 10.58], [0.0, 8.461, 8.738], [2.035, 9.871, 8.738], [0.0, 11.281, 8.738], [2.035, 12.691, 8.738], [0.0, 0.0, 8.738], [2.035, 1.41, 8.738], [0.0, 2.82, 8.738], [2.035, 4.23, 8.738], [0.0, 5.64, 8.738], [2.035, 7.05, 8.738], [0.0, 7.05, 7.0], [2.035, 8.461, 7.0], [0.0, 9.871, 7.0], [2.035, 11.281, 7.0], [0.0, 12.691, 7.0], [2.035, 14.101, 7.0], [0.0, 1.41, 7.0], [2.035, 2.82, 7.0], [0.0, 4.23, 7.0], [2.035, 5.64, 7.0]]}, "structure_after_dft": {"cell_A": [[4.071, 0.0, 0.0], [0.0, 14.101, 0.0], [0.0, 0.0, 27.095]], "symbols": ["Sb", "Sb", "Sb", "Sb", "Sb", "Sb", "Sb", "Sb", "Fe", "Fe", "Fe", "Fe", "Fe", "Fe", "Fe", "Fe", "Fe", "Fe", "Fe", "Fe", "Fe", "Fe", "Fe", "Fe", "Fe", "Fe", "Fe", "Fe", "Fe", "Fe", "Fe", "Fe", "Fe", "Fe", "Fe", "Fe", "Fe", "Fe", "Fe", "Fe", "Fe", "Fe", "Fe", "Fe", "Fe", "Fe", "Fe", "Fe", "Fe", "Fe", "Fe", "Fe", "Fe", "Fe", "Fe", "Fe", "Fe", "Fe", "Fe", "Fe", "Fe", "Fe", "Fe", "Fe", "Fe", "Fe", "Fe", "Fe"], "positions_A": [[2.243, 5.499, 18.813], [4.283, 6.55, 20.587], [4.232, 8.944, 18.91], [6.265, 10.154, 20.56], [2.178, 12.535, 18.92], [4.21, 13.758, 20.584], [4.347, 16.062, 18.868], [6.395, 17.288, 20.552], [-0.004, -0.023, 16.595], [2.031, 1.432, 16.528], [-0.004, 2.826, 16.465], [2.026, 4.196, 16.509], [-0.007, 5.634, 16.541], [2.037, 7.088, 16.535], [0.003, 8.474, 16.437], [2.034, 9.848, 16.592], [0.004, 11.308, 16.545], [2.041, 12.689, 16.429], [0.0, 12.691, 14.487], [2.035, 0.0, 14.487], [0.0, 1.41, 14.487], [2.035, 2.82, 14.487], [0.0, 4.23, 14.487], [2.035, 5.64, 14.487], [0.0, 7.05, 14.487], [2.035, 8.461, 14.487], [0.0, 9.871, 14.487], [2.035, 11.281, 14.487], [0.0, 11.281, 12.464], [2.035, 12.691, 12.464], [0.0, 14.101, 12.464], [2.035, 1.41, 12.464], [0.0, 2.82, 12.464], [2.035, 4.23, 12.464], [0.0, 5.64, 12.464], [2.035, 7.05, 12.464], [0.0, 8.461, 12.464], [2.035, 9.871, 12.464], [0.0, 9.871, 10.436], [2.035, 11.281, 10.436], [0.0, 12.691, 10.436], [2.035, 0.0, 10.436], [0.0, 1.41, 10.436], [2.035, 2.82, 10.436], [0.0, 4.23, 10.436], [2.035, 5.64, 10.436], [0.0, 7.05, 10.436], [2.035, 8.461, 10.436], [0.0, 8.461, 8.412], [2.035, 9.871, 8.412], [0.0, 11.281, 8.412], [2.035, 12.691, 8.412], [0.0, 0.0, 8.412], [2.035, 1.41, 8.412], [0.0, 2.82, 8.412], [2.035, 4.23, 8.412], [0.0, 5.64, 8.412], [2.035, 7.05, 8.412], [0.0, 7.05, 6.409], [2.035, 8.461, 6.409], [0.0, 9.871, 6.409], [2.035, 11.281, 6.409], [0.0, 12.691, 6.409], [2.035, 14.101, 6.409], [0.0, 1.41, 6.409], [2.035, 2.82, 6.409], [0.0, 4.23, 6.409], [2.035, 5.64, 6.409]]}}], "notes_on_the_results": {"notes": ["the sheet is chemically bound, by over 1 J/m², so mixed states may lie in its gap, and the barriers only say where the free sheet's edges would lie"]}, "run_times": ["starting structure from the learned potential PET-MAD, 2 runs (58 to 68 atoms): 62 to 66 s each on 16 vCPUs (AMD EPYC, Intel Xeon).", "r²SCAN+rVV10 relaxation in our DFT code, 2 runs (58 to 68 atoms): 858 to 1,623 s each on 60 vCPUs (AMD EPYC).", "r²SCAN+rVV10 single point in our DFT code, 2 runs (58 to 68 atoms): 420 to 1,054 s each on 60 vCPUs (AMD EPYC, Intel Xeon).", "r²SCAN+rVV10 single points on the whole and its two parts in our DFT code, 2 runs (58 to 68 atoms): 420 to 514 s each on 60 vCPUs (AMD EPYC)."]}